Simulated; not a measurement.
{"formula": "Li3YBi2S6", "space_group": "C2/m", "property": "electric field gradients and quadrupole couplings", "method": {"name": "r²SCAN", "program": "dft", "known_error": "In our tests on 74 crystals, 83 quadrupole couplings of various elements lay typically 10% from the measured ones, and within 25% four times in five, though small ones can be far off."}, "notes": ["The gradients are for atoms at rest. Vzz is the tensor's principal value of largest size. A coupling is the size of eQVzz/h, for the isotope's tabulated quadrupole moment Q (Stone, IAEA, INDC(NDS)-0833, 2021, and for Bi arXiv:2503.19488). A site's number counts its element's sites in the structure's order. The gradients are calculated with harder PAW data than usual, which can change the gradients at elements other than Bi by about a tenth.", "Spin–orbit coupling is left out, which can move the gradients at and beside Bi. In our tests it moved some heavy elements' by next to nothing, and Bi's in Bi₂Se₃ by over half.", "The remaining notes are on the crystal's structure and ground state.", "Without spin–orbit coupling, the gap in r²SCAN of a compound of Pb, Bi or Po can be far wider than the real one, as it is in PbTe and Bi₂Te₃.", "With spin–orbit coupling a gap in r²SCAN is usually too narrow, so it needn't be nearer the real one than the gap without."], "structure": {"cell": {"a": 6.849, "b": 11.874, "c": 6.661, "beta": 110.05}, "sites": [["Li", "2a", 0, 0, 0], ["Li", "4g", 0, 0.324, 0], ["Y", "2d", 0, 0.5, 0.5], ["Bi", "4h", 0, 0.1656, 0.5], ["S", "4i", 0.2584, 0, 0.7556], ["S", "8j", 0.249, 0.337, 0.7572]], "relaxed_in": "r²SCAN", "starting_structure": "a calculated one from the Alexandria database"}, "values": {"sites": {"Li1": {"Vzz_1e21_V_per_m2": 0.025, "asymmetry": 0.09, "isotope": "7Li", "quadrupole_coupling_size_MHz": 0.024, "highest_NQR_line_MHz": 0.012}, "Li2": {"Vzz_1e21_V_per_m2": 0.021, "asymmetry": 0.02, "isotope": "7Li", "quadrupole_coupling_size_MHz": 0.021, "highest_NQR_line_MHz": 0.01}, "Y": {"Vzz_1e21_V_per_m2": -0.26, "asymmetry": 0.2}, "Bi": {"Vzz_1e21_V_per_m2": 1.68, "asymmetry": 0.41, "Vzz_axis": "along c", "isotope": "209Bi", "quadrupole_coupling_size_MHz": 17.1, "highest_NQR_line_MHz": 2.81}, "S1": {"Vzz_1e21_V_per_m2": -5.68, "asymmetry": 0.08, "isotope": "33S", "quadrupole_coupling_size_MHz": 9.54, "highest_NQR_line_MHz": 4.77}, "S2": {"Vzz_1e21_V_per_m2": -5.22, "asymmetry": 0.1, "isotope": "33S", "quadrupole_coupling_size_MHz": 8.76, "highest_NQR_line_MHz": 4.39}}}, "ground_state": {"method": "r²SCAN", "program": "dft", "energy_above_hull_meV_per_atom": 2, "magnetic_order": "none"}, "notes_on_the_results": {"notes": ["By Löwdin's projections, Bi's p orbital along the axis of Vzz holds 0.70 electrons, and the two across it 0.71 each on average. These counts move charge from anions to cations, so they compare only between sites with like neighbours, and to about 0.03 electron. In our tests an imbalance of under 0.2 electron followed the gradient poorly."]}, "run_times": {"this_property": ["r²SCAN single point with electric field gradients (12 atoms, 180 k-points, 800 eV cutoff): 59 s on 4 vCPUs (Intel Xeon).", "r²SCAN single point (12 atoms, 180 k-points): 19 s on 4 vCPUs (Intel Xeon).", "Together these used 5.2 vCPU-minutes."]}}